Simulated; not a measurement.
{"conductor": "Rh (fcc)", "boundary": "Σ5 (001) twist boundary", "disorientation_deg": 36.9, "guest": "Al", "series": ["The resistance that guests add to the Σ5 (001) twist boundary of Rh (fcc)", "The resistance that Al adds to conductors' grain boundaries"], "method": "Landauer transmission at zero bias between two semi-infinite perfect crystals, from plane-wave PAW DFT in our DFT code, in r²SCAN, PBEsol and LAK (the meta-GGA of Lebeda, Aschebrock and Kümmel), all on one structure. The junction's potential comes from a slab of 140 atoms, with about 15 Å or more of each crystal, k-points that span 38 Å or more, a Gaussian smearing of 0.1 eV and no search for lower electronic states. Each crystal's potential comes from a bulk run of its own. The plane waves fade out smoothly around 450 eV in r²SCAN, 360 eV in PBEsol and 570 eV in LAK. The conductance per area, G, is averaged over the electrons' energies at 300 K, with the atoms at rest, and is summed over 432 inequivalent k-points in r²SCAN, which the program refined. With G₁ and G₂ the perfect crystals' ballistic conductances, the specific resistance is 1/G − (1/G₁ + 1/G₂)/2, a formula that takes the arriving electrons' directions to be randomised. 1 fΩ m² is 10⁻¹⁵ Ω m². Those sizes and methods are of the cell with 2.77 guests per nm². The clean boundary has the same cutoffs, in its own repeat.", "structure_found_by": "The clean boundary is flat, ordered and at 0 K. 1,241 trials on interatomic potentials, ranked by the learned potential PET-MAD, proposed its forms. r²SCAN relaxed the best in a periodic bicrystal, whose boundaries are about 15 Å apart, and this is the lowest that ended soundly, or the simplest that ties with it. It was then set between two perfect crystals at r²SCAN's lattice, which were held at the offset of that bicrystal's grains, and r²SCAN relaxed the 23 Å between them again, in a slab with about 7 Å or more of each. At 1.38 guests per nm², a learned potential proposed the guest's sites, r²SCAN relaxed 13 of them, and the lowest sound one was taken. Each denser cell starts from that site in a smaller repeat, with no new search, so it needn't be the lowest form at its coverage, and whether it would form wasn't calculated. Every cell was relaxed as a bicrystal with guests at one of its two boundaries, whose grains could part and slide, and then between perfect crystals as the clean one was. The guests are an ordered array, and not a random one. The dilute guest had no moment over 0.1 μB, so no cell has spin.", "tests": "On 15 ordered grain boundaries in 11 conductors, 25 Å of each crystal in the slab changed the resistance by at most 0.5%. Relaxing a region about 10 Å thicker around each of those boundaries changed its resistance by at most 2%. As a second code, SIESTA with TBtrans repeated 200 of our smaller ordered boundaries in PBEsol, on the same structures and by the same formula. Of those, 95 had a guest, and 183 were drawn at random. It gave no result on 2 more. Our DFT code's whole resistance differed from SIESTA's by a median 1.3%, and by at most 20%. In seven null tests, in which the guest was the host's own atom in a shaken supercell, the resistance came within 1.5% of the clean boundary's, and our margin for a real change is twice that. Without the refined run, what the guests add in the main method moved by a median 0.2% of the clean boundary's resistance, and by at most 3%, in 51 cells of 19 cases. A null test at copper's coherent twin was then 3.6% off, so without that run the margin is 7% at a boundary that reflects under a tenth.", "lab_check": "We found no usable measurement of what a known amount of an impurity adds to a boundary's resistance. On elemental metals' clean boundaries this method missed its lab check, as in earlier studies, since real polycrystals resisted up to several times as much.", "the_dilute_site": {"about": "In r²SCAN, PBEsol and RPBE, on r²SCAN's structures, scaled to each method's lattice, at a fixed length and at 0 K. A negative energy favours the boundary over the guest's lowest site in the bulk. In 20 tests, twice the area moved such an energy by about 0.04 eV on average (3 to 6% of the mean size), and by 0.2 eV at most. The lab check above isn't of these energies.", "sort": "in place of Rh", "distance_from_the_boundary's_plane_A": 1.16, "segregation_energy_eV": {"r²SCAN": -0.13, "PBEsol": -0.2, "RPBE": -0.14}}, "by_coverage": [{"guests_per_nm2": 1.38, "guests'_spacing_along_their_rows_and_between_those_A": [8.5, 8.5], "doubts": ["Some of these results are doubtful; see the notes after them."], "results": {"r²SCAN": {"specific_resistance_fOhm_m2": 0.441, "conductance_per_fOhm_m2": 1.161, "perfect_crystal's_ballistic_conductance_per_fOhm_m2": 2.38, "percent_of_channels_reflected": 51.2, "percent_that_must_reflect_for_want_of_a_channel_at_the_same_wavevector_of_this_cell": 3.0, "program's_estimate_of_the_k_sum's_error_in_the_conductance_percent": 0.9}, "PBEsol": {"specific_resistance_fOhm_m2": 0.46, "conductance_per_fOhm_m2": 1.133, "perfect_crystal's_ballistic_conductance_per_fOhm_m2": 2.37, "percent_of_channels_reflected": 52.1, "percent_that_must_reflect_for_want_of_a_channel_at_the_same_wavevector_of_this_cell": 3.0, "program's_estimate_of_the_k_sum's_error_in_the_conductance_percent": 1.0}, "LAK": {"specific_resistance_fOhm_m2": 0.42, "conductance_per_fOhm_m2": 1.195, "perfect_crystal's_ballistic_conductance_per_fOhm_m2": 2.4, "percent_of_channels_reflected": 50.2, "percent_that_must_reflect_for_want_of_a_channel_at_the_same_wavevector_of_this_cell": 3.0, "program's_estimate_of_the_k_sum's_error_in_the_conductance_percent": 1.0}}, "clean_boundary's_specific_resistance_fOhm_m2": {"r²SCAN": 0.398, "PBEsol": 0.421, "LAK": 0.375}, "added_resistance_fOhm_m2": {"r²SCAN": 0.043, "PBEsol": 0.038, "LAK": 0.045}, "added_as_percent_of_the_clean": {"r²SCAN": 11, "PBEsol": 9, "LAK": 12}, "agreement": "All 3 methods with a value have it raise the resistance, by 9% to 12%.", "in_r²SCAN": {"guest's_neighbours_within_1.25_times_its_shortest_bonds_A": {"Rh": [2.43, 2.6, 2.6, 2.62, 2.63, 2.65, 2.66, 2.67, 2.69, 2.72]}, "widening_over_the_clean_boundary_A": -0.01, "grains'_slide_from_the_start_A": 0.15, "largest_change_in_a_distance_under_3.5_A_from_the_start_A": 0.15, "guest's_Bader_charge_e": 2.08}, "notes_on_the_results": {"doubts": ["In r²SCAN and PBEsol and LAK this cell or the clean one lacks the second, refined self-consistent run, so their difference is less sure."]}}, {"guests_per_nm2": 2.77, "guests'_spacing_along_their_rows_and_between_those_A": [6.0, 6.0], "doubts": ["Some of these results are doubtful; see the notes after them."], "results": {"r²SCAN": {"specific_resistance_fOhm_m2": 0.509, "conductance_per_fOhm_m2": 1.076, "perfect_crystal's_ballistic_conductance_per_fOhm_m2": 2.38, "percent_of_channels_reflected": 54.8, "percent_that_must_reflect_for_want_of_a_channel_at_the_same_wavevector_of_this_cell": 5.0, "program's_estimate_of_the_k_sum's_error_in_the_conductance_percent": 0.8}, "PBEsol": {"specific_resistance_fOhm_m2": 0.525, "conductance_per_fOhm_m2": 1.055, "perfect_crystal's_ballistic_conductance_per_fOhm_m2": 2.36, "percent_of_channels_reflected": 55.3, "percent_that_must_reflect_for_want_of_a_channel_at_the_same_wavevector_of_this_cell": 5.0, "program's_estimate_of_the_k_sum's_error_in_the_conductance_percent": 0.8}, "LAK": {"specific_resistance_fOhm_m2": 0.49, "conductance_per_fOhm_m2": 1.102, "perfect_crystal's_ballistic_conductance_per_fOhm_m2": 2.4, "percent_of_channels_reflected": 54.1, "percent_that_must_reflect_for_want_of_a_channel_at_the_same_wavevector_of_this_cell": 4.0, "program's_estimate_of_the_k_sum's_error_in_the_conductance_percent": 0.9}}, "clean_boundary's_specific_resistance_fOhm_m2": {"r²SCAN": 0.398, "PBEsol": 0.421, "LAK": 0.375}, "added_resistance_fOhm_m2": {"r²SCAN": 0.111, "PBEsol": 0.103, "LAK": 0.115}, "added_as_percent_of_the_clean": {"r²SCAN": 28, "PBEsol": 25, "LAK": 31}, "agreement": "All 3 methods with a value have it raise the resistance, by 25% to 31%.", "in_r²SCAN": {"guest's_neighbours_within_1.25_times_its_shortest_bonds_A": {"Rh": [2.45, 2.6, 2.61, 2.62, 2.63, 2.64, 2.65, 2.68, 2.68, 2.72]}, "widening_over_the_clean_boundary_A": -0.02, "grains'_slide_from_the_start_A": 0.28, "largest_change_in_a_distance_under_3.5_A_from_the_start_A": 0.25, "guest's_Bader_charge_e": 2.08}, "notes_on_the_results": {"doubts": ["In r²SCAN and PBEsol and LAK this cell or the clean one lacks the second, refined self-consistent run, so their difference is less sure."]}}], "the_boundary": {"about": "In r²SCAN, for the clean boundary in the periodic bicrystal. A bond joins atoms within 3.24 Å. An atom is disturbed if its neighbours lie, as a root mean square, over a tenth of the shortest bond from their places in either grain.", "lattice_constants_A": [3.801, 3.801, 3.801], "energy_J_m2": 1.203, "excess_volume_A3_per_A2": 0.25, "repeat's_area_A2": 36.1, "the_boundary's_plane_is": "no mirror or glide plane", "disturbed_atoms_per_nm2": 27.7, "net_bonds_missing_per_nm2": 22.2, "shortest_distances_A": {"bicrystal": {"Rh–Rh": 2.46}, "bulk": {"Rh–Rh": 2.69}}}, "structure_at_2.77_guests_per_nm2": {"guest's_place_among_the_atoms_between_counted_from_0": 34, "repeat_in_the_plane_A": [[6.0093, 0.0, 0.0], [0.0, 6.0093, 0.0]], "lower_crystal": {"fills_the_heights_below_A": 2.978, "vectors_A": [[-1.2019, 2.4037, 0.0], [-2.4037, -1.2019, 0.0], [1.8028, -0.6009, 1.9003]], "atoms_A": [["Rh", 4.816, 2.416, 7.728]]}, "atoms_between_A": [["Rh", 1.212, 3.619, 3.927], ["Rh", 4.818, 2.416, 3.924], ["Rh", 2.412, 1.214, 3.924], ["Rh", 0.01, 0.011, 3.927], ["Rh", 3.615, 4.821, 3.926], ["Rh", 3.014, 3.017, 5.818], ["Rh", 0.611, 1.814, 5.821], ["Rh", 4.216, 0.613, 5.817], ["Rh", 1.813, 5.419, 5.823], ["Rh", 5.419, 4.22, 5.82], ["Rh", 4.814, 2.417, 7.72], ["Rh", 2.422, 1.213, 7.723], ["Rh", 3.617, 4.816, 7.725], ["Rh", 0.013, 0.018, 7.726], ["Rh", 1.208, 3.615, 7.725], ["Rh", 4.22, 0.603, 9.625], ["Rh", 0.615, 1.815, 9.622], ["Rh", 3.008, 3.019, 9.626], ["Rh", 5.427, 4.229, 9.628], ["Rh", 1.81, 5.419, 9.63], ["Rh", 4.822, 2.425, 11.499], ["Rh", 2.414, 1.196, 11.522], ["Rh", 3.603, 4.821, 11.531], ["Rh", 0.026, 0.0, 11.55], ["Rh", 1.202, 3.632, 11.553], ["Rh", 3.026, 2.973, 13.31], ["Rh", 4.245, 0.664, 13.325], ["Rh", 0.615, 1.82, 13.356], ["Rh", 5.369, 4.221, 13.462], ["Rh", 1.829, 5.363, 13.61], ["Rh", 5.074, 2.291, 15.447], ["Rh", 3.869, 5.795, 15.578], ["Rh", 1.484, 1.103, 15.593], ["Rh", 2.65, 3.52, 15.657], ["Al", 0.307, 4.705, 15.664], ["Rh", 3.282, 1.669, 17.429], ["Rh", 5.671, 0.484, 17.437], ["Rh", 0.853, 2.87, 17.454], ["Rh", 4.477, 4.058, 17.464], ["Rh", 2.08, 5.301, 17.489], ["Rh", 0.258, 4.681, 19.361], ["Rh", 2.655, 3.465, 19.363], ["Rh", 3.897, 5.893, 19.365], ["Rh", 5.068, 2.288, 19.371], ["Rh", 1.472, 1.06, 19.37], ["Rh", 4.47, 4.072, 21.258], ["Rh", 2.07, 5.285, 21.259], ["Rh", 0.874, 2.884, 21.259], ["Rh", 5.674, 0.473, 21.259], ["Rh", 3.269, 1.671, 21.27], ["Rh", 5.076, 2.274, 23.163], ["Rh", 3.874, 5.879, 23.166], ["Rh", 2.673, 3.48, 23.166], ["Rh", 1.468, 1.076, 23.167], ["Rh", 0.267, 4.68, 23.17], ["Rh", 0.868, 2.876, 25.061], ["Rh", 5.677, 0.473, 25.061], ["Rh", 4.475, 4.08, 25.061], ["Rh", 3.273, 1.676, 25.07], ["Rh", 2.071, 5.28, 25.062]], "upper_crystal": {"fills_the_heights_above_A": 26.011, "vectors_A": [[-2.4037, 1.2019, 0.0], [-1.2019, -2.4037, 0.0], [1.8028, 0.6009, 1.9003]], "atoms_A": [["Rh", 3.273, 7.684, 21.26]]}}, "run_times": ["r²SCAN relaxation between two leads, in our DFT code (100 atoms): 15 s on one H200.", "r²SCAN relaxation of a bicrystal and its third vector, in our DFT code (150 atoms): 19 s on one H100.", "r²SCAN relaxation of a bicrystal and its third vector, in our DFT code (150 atoms): 110 s on 32 vCPUs (Intel Xeon).", "r²SCAN relaxation between two leads, in our DFT code, 2 runs (100 to 200 atoms): 303 to 1,051 s each on 32 vCPUs (Intel Xeon).", "r²SCAN transmission in our DFT code (280 atoms): 362 s on one H100.", "PBEsol transmission in our DFT code, 2 runs (140 to 280 atoms): 151 to 253 s each on one H100.", "LAK transmission in our DFT code (280 atoms): 316 s on one H100.", "r²SCAN transmission in our DFT code, 2 runs (140 atoms): 1,880 to 2,622 s each on 32 vCPUs (Intel Xeon).", "LAK transmission in our DFT code, 2 runs (140 atoms): 1,178 to 3,527 s each on 32 vCPUs (AMD EPYC, Intel Xeon).", "r²SCAN relaxation of a bicrystal and its third vector, in our DFT code, 2 runs (75 atoms): 55 to 331 s each on 16 vCPUs (AMD EPYC, AMD EPYC 9755).", "PBEsol transmission in our DFT code (140 atoms): 1,720 s on 32 vCPUs (Intel Xeon)."]}